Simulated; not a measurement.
{"fragment": "cyclo[CCCHCHCHCH]", "formula": "C6H4", "face": "β-Mo₂N(001)", "about": "Part of a network of reactions for the thermal atomic layer deposition of Mo2N on itself. The slab was cut from the crystal at rev-vdW-DF2's lattice (a = 4.244, c = 7.987 Å), and is 10.3 Å thick, with its lowest 67% of atoms held and Mo and N outermost. In rev-vdW-DF2 it had the lowest surface energy of 12 endings with the film's own formula, of 8 low-index faces that aren't polar, each in its smallest cell. In rev-vdW-DF2's tests of this slab with Cl, CO and an adatom, a finer k-mesh than the energies' moved an energy of adsorption by up to 0.03 eV (1.3%), a wider cell (where the site was the same) by 0.01 eV (0.4%), and more held layers by 0.01 eV (0.6%), where the percentages are of those energies' mean size. In rev-vdW-DF2 3.5% of the bulk crystal's phonon modes are imaginary, down to 125i cm⁻¹, so it may distort, though this slab didn't. By that functional's static energies this ending would take up more N wherever the film is stable, so a lone fragment here binds to a face that would probably be partly covered. Vibrations are taken on a rigid slab, so by the reduced mass the stretch of a bond to one of its N, other than H's, can be a quarter or more too low. The film is taken to be this form of the crystal, though it may grow in another, or be amorphous.", "method": "Plane-wave PAW DFT. rev-vdW-DF2 made the structures and vibrations, from starts that learned potentials proposed, and r²SCAN+rVV10, optB88-vdW and RPBE are single points on those structures. optB88-vdW is close kin to rev-vdW-DF2, so their agreement shows little, and RPBE has no dispersion, so it binds large fragments too weakly. A star marks what is adsorbed. Each fragment is alone in its cell on a clean face, where a film that grows is crowded and rough. Energies are electronic, with no zero-point energy unless they say so. The slab is Mo72N36, with its lowest 72 atoms held, in a cell of 1.08 nm² by 27.5 Å, with a dipole correction. Its k-mesh is 2×2 shifted for structures and 3×3 shifted for energies, which are extrapolated from a Gaussian smearing of 0.2 eV. Each energy had a search for lower electronic states. rev-vdW-DF2's also tested for a magnet, and the other methods have spin only where it found one. Free molecules and solids were relaxed in rev-vdW-DF2 too, in cells and meshes of their own, and each method has one cutoff for them and the slab. Atoms count as bonded within 1.22 times the sum of their covalent radii plus 0.1 Å, and hollows of different stacking aren't told apart. Wavenumbers are with the slab held still, so by the reduced mass the stretch of a bond to one of its atoms is too low, by up to about half where that atom is much the lighter.", "search": "The learned potential PET-MAD relaxed 112 starts, which were made by docking it at random sites. It then tried 96 changes to the lowest. Another learned potential relaxed 144 more starts. DFT relaxed 3 of the proposed structures.", "known_errors": ["Against 9 binding energies of H, O and small molecules on Ru, Rh and Ir, derived from measurements, the mean absolute error was 0.33 eV (29% of the mean size) in rev-vdW-DF2, 0.49 (43%) in r²SCAN+rVV10, 0.33 (29%) in optB88-vdW and 0.29 (25%) in RPBE. In rev-vdW-DF2, all of them were too strong. RPBE's error is mostly that of NH₃ and two alkanes, which it binds too weakly or not at all. In rev-vdW-DF2, 7 differences between them of over 0.2 eV (0.61 on average) were 25% off, and 100% had the right sign. So rev-vdW-DF2 missed our pass mark (0.2 eV and 25%, with differences under 50% off and 85% right in sign). Trends between faces are barely tested. No measured case had a halogen, a precursor or a large ligand, or was on Mo or a compound.", "A random 75 early fragments were searched again, about three times as hard and from another seed. In rev-vdW-DF2 that found a state over 0.1 eV lower (3% of a mean formation energy) in 6 of them, by at most 0.8 eV. The larger ones among them had had about 50 to 65 starts on PET-MAD, where later ones have 112."], "first_starts_that_became_something_else_on_PET-MAD": {"cyclo[CCCCHCHCH]* + H*": 5, "cyclo[CCCHCCHCH]* + H*": 2}, "formation_energy_eV": {"reaction": "6 CH4(g) → cyclo[CCCHCHCHCH]* + 10 H2(g)", "rev-vdW-DF2": 5.13, "r²SCAN+rVV10": 5.92, "optB88-vdW": 5.1, "RPBE": 7.15, "range": "2.05 eV, 35% of their mean size (0.82 eV without RPBE)", "signs": "agree"}, "in_rev-vdW-DF2": {"bonded": "C to 2 Mo (×2); C to 1 Mo (×2)", "bonds_to_the_slab_Å": {"C1–Mo(s)": [2.14, 2.32], "C2–Mo(s)": [2.15, 2.37], "C3–Mo(s)": [2.45], "C9–Mo(s)": [2.44]}, "own_bonds_Å": {"C1–C2": 1.45, "C2–C3": 1.43, "C3–C5": 1.43, "C5–C7": 1.38, "C1–C9": 1.43, "C7–C9": 1.43}, "bader_charge_e": -1.07, "bader_charges_e": {"C1": -0.4, "C2": -0.41, "C3": -0.15, "C5": -0.02, "C7": -0.02, "C9": -0.16}, "work_function_eV": {"clean": 4.15, "with_it": 4.14}, "d_band_centre_of_the_bonded_atoms_when_clean_eV": -0.3, "largest_move_of_a_slab_atom_Å": 0.16, "wavenumbers_cm-1": "110 137 215 241 258 302 422 475 607 610 680 702 805 816 928 931 979 1011 1030 1144 1154 1268 1320 1352 1433 1503 3046 3053 3068 3084", "poses_and_their_eV_above_it_on_the_structures_mesh": [["C to 2 Mo (×2); C to 1 Mo (×2)", 0.0], ["C to 2 Mo (×2); C to 1 Mo (×2); H to 1 Mo", 0.99]], "structure_Å": "C1 0.00 0.00 1.33; C2 1.45 0.02 1.32; C3 2.15 1.00 2.10; H4 3.22 0.89 2.27; C5 1.42 1.90 2.93; H6 1.97 2.60 3.57; C7 0.04 1.88 2.95; H8 -0.51 2.57 3.60; C9 -0.69 0.96 2.14; H10 -1.76 0.86 2.32; Mo(s) -0.69 -1.24 -0.27; Mo(s) -0.67 1.60 -0.21; Mo(s) 2.25 1.59 -0.27; Mo(s) 2.23 -1.27 -0.21"}, "run_times": ["a search for a fragment's poses with the learned potential PET-MAD (118 atoms): 1,343 s on 16 vCPUs (Intel Xeon).", "relaxations with a learned potential, and not DFT (118 atoms): 21 s on one shared H100.", "rev-vdW-DF2 relaxation of a slab, 4 runs (108 to 118 atoms): 56 to 212 s each on 16 vCPUs (AMD EPYC, Intel Xeon).", "rev-vdW-DF2 single point on a slab, with a search for lower electronic states, 3 runs (108 to 118 atoms): 31 to 1,487 s each on 16 vCPUs (AMD EPYC, Intel Xeon).", "r²SCAN+rVV10 single point on a slab, with a search for lower electronic states, 2 runs (108 to 118 atoms): 227 to 775 s each on 16 vCPUs (AMD EPYC, Intel Xeon).", "optB88-vdW single point on a slab, with a search for lower electronic states, 2 runs (108 to 118 atoms): 85 to 95 s each on 16 vCPUs (AMD EPYC, Intel Xeon).", "RPBE single point on a slab, with a search for lower electronic states, 2 runs (108 to 118 atoms): 122 to 283 s each on 16 vCPUs (Intel Xeon).", "rev-vdW-DF2 force constants of an adsorbate by finite differences in the DFT code, 2 runs (118 atoms): 843 to 1,842 s each on 16 vCPUs (AMD EPYC, Intel Xeon)."]}